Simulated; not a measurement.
{"formula": "ZnP", "space_group": "P-1", "property": "relaxed structure and formation energy", "method": {"name": "r²SCAN", "program": "dft", "known_error": "On compounds other than oxides and halides in our tests, it missed measured formation enthalpies by 0.06 eV per atom and volumes by 1.6% on average. Its competing phases and elements may have used any of our builds. Put on one zero, their energies agreed within 0.13 meV per atom in nine of ten, but about one magnetic run in fifty ended in another state."}, "notes": ["DFT took every step of the relaxation. No distortion of lower symmetry was looked for, except any that an order of spins or orbitals brings, so the crystal may be unstable against one.", "The hull is built from a list of measured and predicted phases of these elements, in the same method. Most of those were relaxed by a learned potential and then loosely by DFT, which in a few left the potential's cell as it was.", "The formation energy is relative to hcp Zn and black P (measured enthalpies usually start from red P or else from white P, which lies higher)."], "caution": "Some of these results are doubtful; see the notes after them.", "values": {"formation_energy_eV_per_atom": -0.218, "energy_above_hull_meV_per_atom": 79, "cohesive_energy_eV_per_atom": 2.65, "band_gap_eV": 0.0, "states_at_fermi_level_per_eV_per_atom": 0.012, "unenhanced_sommerfeld_coefficient_mJ_per_K2_per_mol_of_atoms": 0.03, "density_g_per_cm3": 4.39, "volume_Å3_per_atom": 18.24, "magnetic_order": "none", "dimensions_of_bonding": 3, "is_polar": false, "nearest_neighbours_Å": {"P–P": 2.25, "Zn–P": 2.35}, "neighbours": {"Zn": "4 P (2 at 2.35, 1 at 2.40 and 1 at 2.77 Å) and 1 Zn at 2.73 Å [ZnP₄, with angles of 83 to 119°; 1 more P at 3.11 Å]", "P": "1 P at 2.25 Å and 4 Zn (2 at 2.35, 1 at 2.40 and 1 at 2.77 Å)"}, "lowest_mixture_of_other_formulas": [{"formula": "Zn3P2", "space_group": "P4_2/nmc", "share_of_atoms": 0.625, "formation_energy_eV_per_atom": -0.277, "structure_is_from": "the Materials Project"}, {"formula": "ZnP2", "space_group": "P4_32_12", "share_of_atoms": 0.375, "formation_energy_eV_per_atom": -0.331, "structure_is_from": "the Materials Project"}], "energy_above_that_mixture_meV_per_atom": 79}, "structure": {"cell": {"a": 4.02, "b": 4.031, "c": 5.526, "alpha": 90.75, "beta": 107.4, "gamma": 119.54}, "sites": [["Zn", "2i", 0.0659, 0.2327, 0.2115], ["P", "2i", 0.449, 0.9145, 0.292]], "relaxed_in": "r²SCAN", "before_relaxation": {"source": "a calculated one from the Alexandria database", "space_group": "P-1", "cell": {"a": 4.067, "b": 4.074, "c": 5.537, "alpha": 90.47, "beta": 107.19, "gamma": 119.61}, "sites": [["Zn", "2i", 0.0695, 0.2372, 0.2121], ["P", "2i", 0.4503, 0.9181, 0.2909]]}}, "notes_on_the_results": {"notes": ["The states at the Fermi level are averaged over about 0.1 eV. The mesh of k-points doesn't resolve so few, so they and the Sommerfeld coefficient are only rough.", "Through its 4 P, Zn shares edges with 3 Zn, and corners with 6 Zn (Zn–P–Zn 115 to 119°).", "Another structure of this formula, one built by analogy in space group Pbca, lies 37 meV per atom below the crystal. That structure has a formation energy of −0.255 eV per atom and 17.2 Å³ per atom, and is listed with 16 atoms in its primitive cell. On its own mesh of k-points, that structure's gap is 1.2 eV in r²SCAN.", "No moments survive from a start with parallel spins.", "It has no gap, as the valence and conduction bands overlap, by at least 0.08 eV.", "Its bands, in r²SCAN, touch or overlap only slightly, and that functional can close a real gap."]}, "run_times": {"relaxation_and_ground_state": ["The learned potential PET-MAD, first guess at the structure, which DFT may not use (4 atoms): 14 s on 4 vCPUs (AMD EPYC).", "r²SCAN single point, 11 runs (4 atoms): from 4 s (144 k-points, light settings) to 13 s (640 k-points) on 4 vCPUs (AMD EPYC), summing to 91 s.", "r²SCAN relaxation, 3 runs (4 atoms): from 14 s (245 k-points, 6 steps) to 22 s (245 k-points, 9 steps) on 4 vCPUs (AMD EPYC), summing to 51 s.", "r²SCAN single point with band energies, 3 runs (4 atoms, 320 k-points): from 8 s (bands at 817 k-points) to 13 s (bands at 2,838 k-points) on 16 vCPUs (AMD EPYC), summing to 31 s.", "r²SCAN single point with band energies, 2 runs (4 atoms, 320 k-points, bands at 30 k-points): 8 s each on 4 vCPUs (AMD EPYC).", "Together these used 20 vCPU-minutes."]}}